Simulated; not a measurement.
{"formula": "K3FeOs2O9", "space_group": "P-3m1", "property": "relaxed structure and formation energy", "method": {"name": "r²SCAN+U (U = 2.5 eV on Fe)", "program": "dft", "known_error": "On oxides and halides with a U in our tests, it missed measured formation enthalpies by 0.03 eV per atom and volumes by 1% on average. Its competing phases and elements may have used any of our builds. Put on one zero, their energies agreed within 0.13 meV per atom in nine of ten, but about one magnetic run in fifty ended in another state."}, "notes": ["A learned potential took the relaxation's first steps, and DFT finished it. No distortion of lower symmetry was looked for, except any that an order of spins or orbitals brings, so the crystal may be unstable against one.", "The values with spin–orbit coupling rest on a further run, with no atom moved and the spins started along c. All the others leave it out.", "The hull is built from a list of measured and predicted phases of these elements, in the same method. Most of those were relaxed by a learned potential and then loosely by DFT, which in a few left the potential's cell as it was.", "The energies of the metals with a U, and of O₂, F₂ and Cl₂, each have a shift that is fitted to measured formation enthalpies.", "The states at the Fermi level are averaged over about 0.1 eV.", "A label such as K1 counts that element's sites, in the structure's order.", "The formation energy is relative to bcc K, Fe's fitted energy, hcp Os and O₂'s fitted energy.", "Our list of phases has no other structure of this formula, so none was compared.", "The magnetic orders were compared without spin–orbit coupling, which is strong on Os, and can change which is lowest.", "r²SCAN+U can choose the wrong magnetic order, or give one to a crystal that really has none."], "caution": "Some of these results are doubtful; see the notes after them.", "values": {"formation_energy_eV_per_atom": -1.598, "energy_above_hull_meV_per_atom": 22, "band_gap_eV": 0.0, "states_at_fermi_level_per_eV_per_atom": 0.33, "unenhanced_sommerfeld_coefficient_mJ_per_K2_per_mol_of_atoms": 0.78, "density_g_per_cm3": 6.51, "volume_Å3_per_atom": 11.87, "magnetic_order": "antiferromagnetic", "kind_of_order_is_decided_in_this_method": true, "net_moment_μB_per_formula_unit": 0.0, "formation_energy_with_spin_orbit_eV_per_atom": -1.602, "band_gap_with_spin_orbit_eV": 0.0, "states_at_fermi_level_with_spin_orbit_per_eV_per_atom": 0.3, "dimensions_of_bonding": 3, "is_polar": false, "nearest_neighbours_Å": {"Os–O": 1.87, "Fe–O": 2.03, "K–O": 2.74}, "neighbours": {"K1": "12 O (6 at 2.74 and 6 at 2.76 Å) [KO₁₂ cuboctahedron]", "K2": "12 O (9 at 2.76 and 3 at 2.79 Å) [KO₁₂ cuboctahedron]", "Fe": "6 O at 2.03 Å [FeO₆ octahedron]", "Os": "6 O (3 at 1.87 and 3 at 1.96 Å) [OsO₆ octahedron]", "O1": "2 Os at 1.96 Å (180° apart) and 4 K (2 at 2.76 and 2 at 2.79 Å)", "O2": "1 Os at 1.87 Å, 1 Fe at 2.03 Å (Os–O–Fe 178°) and 4 K (1 at 2.74 and 3 at 2.76 Å)"}, "shortest_distances_of_other_pairs_Å": {"K–Os": 3.34, "K–Fe": 3.37, "K–K": 3.86, "Fe–Os": 3.89, "Os–Os": 3.91}, "lowest_mixture_of_other_formulas": [{"formula": "K2OsO4", "space_group": "Amm2", "share_of_atoms": 0.467, "formation_energy_eV_per_atom": -1.658, "structure_is_from": "our own calculations"}, {"formula": "KOsO4", "space_group": "I4_1/a", "share_of_atoms": 0.2, "formation_energy_eV_per_atom": -1.503, "structure_is_by_analogy": true}, {"formula": "Fe2O3", "space_group": "R-3c", "share_of_atoms": 0.167, "formation_energy_eV_per_atom": -1.703, "structure_is_from": "the Materials Project"}, {"formula": "KOsO3", "space_group": "Pn-3", "share_of_atoms": 0.167, "formation_energy_eV_per_atom": -1.567, "structure_is_from": "Alexandria"}], "energy_above_that_mixture_meV_per_atom": 22}, "structure": {"cell": {"a": 5.511, "c": 6.769}, "sites": [["K", "1a", 0, 0, 0], ["K", "2d", "1/3", "2/3", 0.338], ["Fe", "1b", 0, 0, 0.5], ["Os", "2d", "1/3", "2/3", 0.8318], ["O", "3e", 0.5, 0, 0], ["O", "6i", 0.1717, 0.8283, 0.676]], "relaxed_in": "r²SCAN+U (U = 2.5 eV on Fe)", "before_relaxation": {"source": "a calculated one from the Alexandria database", "space_group": "P-3m1", "cell": {"a": 5.577, "c": 6.857}, "sites": [["K", "1a", 0, 0, 0], ["K", "2d", "1/3", "2/3", 0.3401], ["Fe", "1b", 0, 0, 0.5], ["Os", "2d", "1/3", "2/3", 0.8341], ["O", "3e", 0.5, 0, 0], ["O", "6i", 0.1716, 0.8284, 0.6763]]}}, "notes_on_the_results": {"notes": ["Through its 6 O, Fe shares corners with 6 Os. Through its 6 O, Os shares corners with 3 Fe and 3 Os (Os–O–Os 180°). That count leaves out K.", "Occupations of the d shells' natural orbitals, out of 1 for each spin, with U = 2.5 eV on Fe: Fe, majority 0.99 × 5 and minority 0.18 × 3, 0.17 × 2.", "The electrons with a U may settle in several states, and this is the lowest that a search found in this cell.", "The crystal comes out as a metal with its U, which suits insulators: a U favours moments, and an order of charges or orbitals that would open a gap can be missed."]}, "run_times": {"relaxation_and_ground_state": ["The learned potential PET-OMat, first guess at the structure, which DFT may not use (15 atoms): 8 s on 4 vCPUs (Intel Xeon).", "r²SCAN+U single point, 10 runs: from 19 s (15 atoms, 144 k-points, light settings) to 56 s (15 atoms, 144 k-points, spin-polarised, light settings) on 4 vCPUs (Intel Xeon), summing to 5.7 min.", "r²SCAN+U single point, 14 runs (spin-polarised): from 8 s (15 atoms, 135 k-points, light settings) to 45 s (30 atoms, 81 k-points, light settings) on 16 vCPUs (Intel Xeon), summing to 4.6 min.", "r²SCAN+U search for the lowest filling of the orbitals, 2 runs (spin-polarised, light settings): 39 s (30 atoms, 9 k-points) and 51 s (15 atoms, 18 k-points) on 4 vCPUs (Intel Xeon).", "r²SCAN+U relaxation, 2 runs (spin-polarised, 5 steps): 22 s (15 atoms, 288 k-points) and 31 s (30 atoms, 144 k-points) on 16 vCPUs (Intel Xeon).", "r²SCAN+U single point, 3 runs (30 atoms, spin-polarised): from 75 s (72 k-points, light settings) to 6.3 min (243 k-points) on 16 vCPUs (Intel Xeon), summing to 9.8 min.", "r²SCAN+U relaxation (30 atoms, 144 k-points, spin-polarised, 5 steps): 6.3 min on 16 vCPUs (Intel Xeon).", "r²SCAN+U single point with band energies (30 atoms, 243 k-points, bands at 69 k-points, spin-polarised): 50 s on 16 vCPUs (Intel Xeon).", "r²SCAN+U single point with density of states (30 atoms, 81 k-points, 648-point k-mesh for the density of states, spin-polarised): 36 s on 16 vCPUs (Intel Xeon).", "r²SCAN+U+SOC single point with density of states (30 atoms, 81 k-points, 648-point k-mesh for the density of states): 2.3 min on 16 vCPUs (Intel Xeon).", "Together these used 7.2 vCPU-hours."]}}